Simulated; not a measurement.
{"series": "Core levels after adsorption of SiMe3(NC4H8) on hydroxylated crystalline oxides", "what_changes": "the oxide", "about": "These values are gathered from the members' own records, and the series may have further members that aren't given here. A pair of members is compared in the methods that have both. The methods disagree on it if two put it in opposite orders, each by more than any stated margin, and it's otherwise too close to tell if one is within that margin. Signs are counted likewise. A percentage is null where the mean size is within the margin. Agreement between methods doesn't show that they're right.", "quantities": [{"quantity": "Si 2p3/2 binding energy from the clean face's vacuum level, in eV", "methods_and_checks": ["Plane-wave PAW DFT in VASP 6.6.1, as the difference of total energies with and without a core hole, corrected on a surface for the hole's periodic images. Each functional takes the same structure, which r²SCAN+rVV10 in our DFT code relaxed, mostly from a learned potential's proposal. Each element's binding energies are tied to one measured line, so the functionals' agreement on their size shows little, and it's their changes between members that test them. The runs have a frozen core, and on our test molecules r²SCAN's 2p shifts of Al, Si, P and S were on average 6 to 7% larger than all-electron PySCF's, by up to 0.6 eV, and some metals' were off by as large a share or more. A small shift whose initial- and final-state parts nearly cancel can be off by a larger one. A member with unlike atoms of an element gives the sort that its note names. Unless the quantity names an element, that atom can be of another element from one member to the next, as the one that binds comes first. Outside metals each face has its own zero, its vacuum level, so a change of binding energy between faces includes that of their potentials, and spectra wouldn't show it as it stands. Members can differ in their site and coverage, and their own records have the known errors."], "members": [{"member": "hydroxylated α-Al₂O₃(0001), with 15.3 bridging OH per nm²", "note": "2p3/2 of Si in SiMe3(NC4H8) (which has no bond to the surface), bonded to N and 3 C; its sort is unchecked against measurements", "r²SCAN": 105.08, "HSE06": 105.1, "PBEsol": 105.06}, {"member": "α-cristobalite SiO₂(101) with 4.9 single silanols per nm²", "note": "2p3/2 of Si in SiMe3(NC4H8) (which has no bond to the surface), bonded to N and 3 C; its sort is unchecked against measurements", "r²SCAN": 106.05, "HSE06": 106.06, "PBEsol": 106.01}, {"member": "hydroxylated anatase TiO₂(001), with 4.7 terminal OH per nm²", "note": "2p3/2 of Si in SiMe3(NC4H8), bonded to N and 3 C; its sort is unchecked against measurements", "r²SCAN": 105.89, "HSE06": 105.95, "PBEsol": 105.83}, {"member": "hydroxylated monoclinic HfO₂(-111), with 2.3 terminal OH and 2.3 bridging OH per nm²", "note": "2p3/2 of Si in SiMe3(NC4H8), bonded to N and 3 C; its sort is unchecked against measurements", "r²SCAN": 105.91, "HSE06": 105.95, "PBEsol": 105.87}], "agreement": {"margin": 0.1, "all methods": {"on_each_member's_sign": {"agree": 4, "disagree": 0}, "on_each_pair's_order": {"agree": 5, "disagree": 0, "too_close_to_tell": 1}}, "HSE06 against r²SCAN": {"on_each_member's_sign": {"agree": 4, "disagree": 0}, "on_each_pair's_order": {"agree": 5, "disagree": 0, "too_close_to_tell": 1}, "mean_difference": 0.0325, "mean_absolute_difference_as_percent_of_the_mean_size": 0.0, "mean_absolute_difference_in_changes_between_members_as_percent_of_their_mean_size": 5.8}, "PBEsol against r²SCAN": {"on_each_member's_sign": {"agree": 4, "disagree": 0}, "on_each_pair's_order": {"agree": 5, "disagree": 0, "too_close_to_tell": 1}, "mean_difference": -0.04, "mean_absolute_difference_as_percent_of_the_mean_size": 0.0, "mean_absolute_difference_in_changes_between_members_as_percent_of_their_mean_size": 4.1}}}, {"quantity": "shift from free SiMe3(NC4H8)'s Si bonded to N and 3 C, in eV", "methods_and_checks": ["Plane-wave PAW DFT in VASP 6.6.1, as the difference of total energies with and without a core hole, corrected on a surface for the hole's periodic images. Each functional takes the same structure, which r²SCAN+rVV10 in our DFT code relaxed, mostly from a learned potential's proposal. Each element's binding energies are tied to one measured line, so the functionals' agreement on their size shows little, and it's their changes between members that test them. The runs have a frozen core, and on our test molecules r²SCAN's 2p shifts of Al, Si, P and S were on average 6 to 7% larger than all-electron PySCF's, by up to 0.6 eV, and some metals' were off by as large a share or more. A small shift whose initial- and final-state parts nearly cancel can be off by a larger one. A member with unlike atoms of an element gives the sort that its note names. Unless the quantity names an element, that atom can be of another element from one member to the next, as the one that binds comes first. Outside metals each face has its own zero, its vacuum level, so a change of binding energy between faces includes that of their potentials, and spectra wouldn't show it as it stands. Members can differ in their site and coverage, and their own records have the known errors."], "members": [{"member": "hydroxylated α-Al₂O₃(0001), with 15.3 bridging OH per nm²", "note": "2p3/2 of Si in SiMe3(NC4H8) (which has no bond to the surface), bonded to N and 3 C; counted from free SiMe3(NC4H8)'s Si bonded to N and 3 C; its sort is unchecked against measurements", "r²SCAN": -0.62, "HSE06": -0.62, "PBEsol": -0.65}, {"member": "α-cristobalite SiO₂(101) with 4.9 single silanols per nm²", "note": "2p3/2 of Si in SiMe3(NC4H8) (which has no bond to the surface), bonded to N and 3 C; counted from free SiMe3(NC4H8)'s Si bonded to N and 3 C; its sort is unchecked against measurements", "r²SCAN": 0.35, "HSE06": 0.34, "PBEsol": 0.3}, {"member": "hydroxylated anatase TiO₂(001), with 4.7 terminal OH per nm²", "note": "2p3/2 of Si in SiMe3(NC4H8), bonded to N and 3 C; counted from free SiMe3(NC4H8)'s Si bonded to N and 3 C; its sort is unchecked against measurements", "r²SCAN": 0.19, "HSE06": 0.22, "PBEsol": 0.13}, {"member": "hydroxylated monoclinic HfO₂(-111), with 2.3 terminal OH and 2.3 bridging OH per nm²", "note": "2p3/2 of Si in SiMe3(NC4H8), bonded to N and 3 C; counted from free SiMe3(NC4H8)'s Si bonded to N and 3 C; its sort is unchecked against measurements", "r²SCAN": 0.21, "HSE06": 0.23, "PBEsol": 0.17}], "agreement": {"margin": 0.1, "all methods": {"on_each_member's_sign": {"agree": 4, "disagree": 0}, "on_each_pair's_order": {"agree": 5, "disagree": 0, "too_close_to_tell": 1}}, "HSE06 against r²SCAN": {"on_each_member's_sign": {"agree": 4, "disagree": 0}, "on_each_pair's_order": {"agree": 5, "disagree": 0, "too_close_to_tell": 1}, "mean_difference": 0.01, "mean_absolute_difference_as_percent_of_the_mean_size": 4.4, "mean_absolute_difference_in_changes_between_members_as_percent_of_their_mean_size": 4.8}, "PBEsol against r²SCAN": {"on_each_member's_sign": {"agree": 4, "disagree": 0}, "on_each_pair's_order": {"agree": 5, "disagree": 0, "too_close_to_tell": 1}, "mean_difference": -0.045, "mean_absolute_difference_as_percent_of_the_mean_size": 13.1, "mean_absolute_difference_in_changes_between_members_as_percent_of_their_mean_size": 3.4}}}, {"quantity": "N 1s binding energy from the clean face's vacuum level, in eV", "methods_and_checks": ["Plane-wave PAW DFT in VASP 6.6.1, as the difference of total energies with and without a core hole, corrected on a surface for the hole's periodic images. Each functional takes the same structure, which r²SCAN+rVV10 in our DFT code relaxed, mostly from a learned potential's proposal. Each element's binding energies are tied to one measured line, so the functionals' agreement on their size shows little, and it's their changes between members that test them. The runs have a frozen core, and on our test molecules r²SCAN's 2p shifts of Al, Si, P and S were on average 6 to 7% larger than all-electron PySCF's, by up to 0.6 eV, and some metals' were off by as large a share or more. A small shift whose initial- and final-state parts nearly cancel can be off by a larger one. A member with unlike atoms of an element gives the sort that its note names. Unless the quantity names an element, that atom can be of another element from one member to the next, as the one that binds comes first. Outside metals each face has its own zero, its vacuum level, so a change of binding energy between faces includes that of their potentials, and spectra wouldn't show it as it stands. Members can differ in their site and coverage, and their own records have the known errors."], "members": [{"member": "hydroxylated α-Al₂O₃(0001), with 15.3 bridging OH per nm²", "note": "1s of N in SiMe3(NC4H8) (which has no bond to the surface), bonded to 2 C and Si; its sort is unchecked against measurements", "r²SCAN": 402.78, "HSE06": 402.83, "PBEsol": 402.93}, {"member": "α-cristobalite SiO₂(101) with 4.9 single silanols per nm²", "note": "1s of N in SiMe3(NC4H8) (which has no bond to the surface), bonded to 2 C and Si; its sort is unchecked against measurements", "r²SCAN": 404.11, "HSE06": 404.16, "PBEsol": 404.25}, {"member": "hydroxylated anatase TiO₂(001), with 4.7 terminal OH per nm²", "note": "1s of N in SiMe3(NC4H8), bonded to 2 C and Si, and to Ti of the surface; its sort is unchecked against measurements", "r²SCAN": 403.88, "HSE06": 404.0, "PBEsol": 403.99}, {"member": "hydroxylated monoclinic HfO₂(-111), with 2.3 terminal OH and 2.3 bridging OH per nm²", "note": "1s of N in SiMe3(NC4H8), bonded to 2 C and Si, and to Hf of the surface; its sort is unchecked against measurements", "r²SCAN": 403.92, "HSE06": 404.02, "PBEsol": 404.04}], "agreement": {"margin": 0.1, "all methods": {"on_each_member's_sign": {"agree": 4, "disagree": 0}, "on_each_pair's_order": {"agree": 5, "disagree": 0, "too_close_to_tell": 1}}, "HSE06 against r²SCAN": {"on_each_member's_sign": {"agree": 4, "disagree": 0}, "on_each_pair's_order": {"agree": 5, "disagree": 0, "too_close_to_tell": 1}, "mean_difference": 0.08, "mean_absolute_difference_as_percent_of_the_mean_size": 0.0, "mean_absolute_difference_in_changes_between_members_as_percent_of_their_mean_size": 6.5}, "PBEsol against r²SCAN": {"on_each_member's_sign": {"agree": 4, "disagree": 0}, "on_each_pair's_order": {"agree": 5, "disagree": 0, "too_close_to_tell": 1}, "mean_difference": 0.13, "mean_absolute_difference_as_percent_of_the_mean_size": 0.0, "mean_absolute_difference_in_changes_between_members_as_percent_of_their_mean_size": 3.5}}}, {"quantity": "shift from free SiMe3(NC4H8)'s N bonded to 2 C and Si, in eV", "methods_and_checks": ["Plane-wave PAW DFT in VASP 6.6.1, as the difference of total energies with and without a core hole, corrected on a surface for the hole's periodic images. Each functional takes the same structure, which r²SCAN+rVV10 in our DFT code relaxed, mostly from a learned potential's proposal. Each element's binding energies are tied to one measured line, so the functionals' agreement on their size shows little, and it's their changes between members that test them. The runs have a frozen core, and on our test molecules r²SCAN's 2p shifts of Al, Si, P and S were on average 6 to 7% larger than all-electron PySCF's, by up to 0.6 eV, and some metals' were off by as large a share or more. A small shift whose initial- and final-state parts nearly cancel can be off by a larger one. A member with unlike atoms of an element gives the sort that its note names. Unless the quantity names an element, that atom can be of another element from one member to the next, as the one that binds comes first. Outside metals each face has its own zero, its vacuum level, so a change of binding energy between faces includes that of their potentials, and spectra wouldn't show it as it stands. Members can differ in their site and coverage, and their own records have the known errors."], "members": [{"member": "hydroxylated α-Al₂O₃(0001), with 15.3 bridging OH per nm²", "note": "1s of N in SiMe3(NC4H8) (which has no bond to the surface), bonded to 2 C and Si; counted from free SiMe3(NC4H8)'s N bonded to 2 C and Si; its sort is unchecked against measurements", "r²SCAN": -0.55, "HSE06": -0.53, "PBEsol": -0.57}, {"member": "α-cristobalite SiO₂(101) with 4.9 single silanols per nm²", "note": "1s of N in SiMe3(NC4H8) (which has no bond to the surface), bonded to 2 C and Si; counted from free SiMe3(NC4H8)'s N bonded to 2 C and Si; its sort is unchecked against measurements", "r²SCAN": 0.77, "HSE06": 0.8, "PBEsol": 0.75}, {"member": "hydroxylated anatase TiO₂(001), with 4.7 terminal OH per nm²", "note": "1s of N in SiMe3(NC4H8), bonded to 2 C and Si, and to Ti of the surface; counted from free SiMe3(NC4H8)'s N bonded to 2 C and Si; its sort is unchecked against measurements", "r²SCAN": 0.54, "HSE06": 0.64, "PBEsol": 0.48}, {"member": "hydroxylated monoclinic HfO₂(-111), with 2.3 terminal OH and 2.3 bridging OH per nm²", "note": "1s of N in SiMe3(NC4H8), bonded to 2 C and Si, and to Hf of the surface; counted from free SiMe3(NC4H8)'s N bonded to 2 C and Si; its sort is unchecked against measurements", "r²SCAN": 0.59, "HSE06": 0.66, "PBEsol": 0.54}], "agreement": {"margin": 0.1, "all methods": {"on_each_member's_sign": {"agree": 4, "disagree": 0}, "on_each_pair's_order": {"agree": 5, "disagree": 0, "too_close_to_tell": 1}}, "HSE06 against r²SCAN": {"on_each_member's_sign": {"agree": 4, "disagree": 0}, "on_each_pair's_order": {"agree": 5, "disagree": 0, "too_close_to_tell": 1}, "mean_difference": 0.055, "mean_absolute_difference_as_percent_of_the_mean_size": 9.0, "mean_absolute_difference_in_changes_between_members_as_percent_of_their_mean_size": 7.0}, "PBEsol against r²SCAN": {"on_each_member's_sign": {"agree": 4, "disagree": 0}, "on_each_pair's_order": {"agree": 5, "disagree": 0, "too_close_to_tell": 1}, "mean_difference": -0.0375, "mean_absolute_difference_as_percent_of_the_mean_size": 6.1, "mean_absolute_difference_in_changes_between_members_as_percent_of_their_mean_size": 3.7}}}, {"quantity": "C 1s binding energy from the clean face's vacuum level, in eV", "methods_and_checks": ["Plane-wave PAW DFT in VASP 6.6.1, as the difference of total energies with and without a core hole, corrected on a surface for the hole's periodic images. Each functional takes the same structure, which r²SCAN+rVV10 in our DFT code relaxed, mostly from a learned potential's proposal. Each element's binding energies are tied to one measured line, so the functionals' agreement on their size shows little, and it's their changes between members that test them. The runs have a frozen core, and on our test molecules r²SCAN's 2p shifts of Al, Si, P and S were on average 6 to 7% larger than all-electron PySCF's, by up to 0.6 eV, and some metals' were off by as large a share or more. A small shift whose initial- and final-state parts nearly cancel can be off by a larger one. A member with unlike atoms of an element gives the sort that its note names. Unless the quantity names an element, that atom can be of another element from one member to the next, as the one that binds comes first. Outside metals each face has its own zero, its vacuum level, so a change of binding energy between faces includes that of their potentials, and spectra wouldn't show it as it stands. Members can differ in their site and coverage, and their own records have the known errors."], "members": [{"member": "hydroxylated α-Al₂O₃(0001), with 15.3 bridging OH per nm²", "note": "1s of C in SiMe3(NC4H8) (which has no bond to the surface), bonded to 2 H, N and C; its sort is unchecked against measurements", "r²SCAN": 290.13, "HSE06": 290.17, "PBEsol": 290.13}, {"member": "α-cristobalite SiO₂(101) with 4.9 single silanols per nm²", "note": "1s of C in SiMe3(NC4H8) (which has no bond to the surface), bonded to 3 H and Si; its sort is unchecked against measurements", "r²SCAN": 289.62, "HSE06": 289.64, "PBEsol": 289.62}, {"member": "hydroxylated anatase TiO₂(001), with 4.7 terminal OH per nm²", "note": "1s of C in SiMe3(NC4H8), bonded to 2 H, N and C; its sort is unchecked against measurements", "r²SCAN": 290.48, "HSE06": 290.55, "PBEsol": 290.44}, {"member": "hydroxylated monoclinic HfO₂(-111), with 2.3 terminal OH and 2.3 bridging OH per nm²", "note": "1s of C in SiMe3(NC4H8), bonded to 2 H, N and C; its sort is unchecked against measurements", "r²SCAN": 290.66, "HSE06": 290.72, "PBEsol": 290.64}]}, {"quantity": "shift from free SiMe3(NC4H8)'s C bonded to 2 H, N and C, in eV", "methods_and_checks": ["Plane-wave PAW DFT in VASP 6.6.1, as the difference of total energies with and without a core hole, corrected on a surface for the hole's periodic images. Each functional takes the same structure, which r²SCAN+rVV10 in our DFT code relaxed, mostly from a learned potential's proposal. Each element's binding energies are tied to one measured line, so the functionals' agreement on their size shows little, and it's their changes between members that test them. The runs have a frozen core, and on our test molecules r²SCAN's 2p shifts of Al, Si, P and S were on average 6 to 7% larger than all-electron PySCF's, by up to 0.6 eV, and some metals' were off by as large a share or more. A small shift whose initial- and final-state parts nearly cancel can be off by a larger one. A member with unlike atoms of an element gives the sort that its note names. Unless the quantity names an element, that atom can be of another element from one member to the next, as the one that binds comes first. Outside metals each face has its own zero, its vacuum level, so a change of binding energy between faces includes that of their potentials, and spectra wouldn't show it as it stands. Members can differ in their site and coverage, and their own records have the known errors."], "members": [{"member": "hydroxylated α-Al₂O₃(0001), with 15.3 bridging OH per nm²", "note": "1s of C in SiMe3(NC4H8) (which has no bond to the surface), bonded to 2 H, N and C; counted from free SiMe3(NC4H8)'s C bonded to 2 H, N and C; its sort is unchecked against measurements", "r²SCAN": -0.88, "HSE06": -0.88, "PBEsol": -0.92}, {"member": "α-cristobalite SiO₂(101) with 4.9 single silanols per nm²", "note": "1s of C in SiMe3(NC4H8) (which has no bond to the surface), bonded to 2 H, N and C; counted from free SiMe3(NC4H8)'s C bonded to 2 H, N and C; its sort is unchecked against measurements", "r²SCAN": 0.2, "HSE06": 0.21, "PBEsol": 0.15}, {"member": "hydroxylated anatase TiO₂(001), with 4.7 terminal OH per nm²", "note": "1s of C in SiMe3(NC4H8), bonded to 2 H, N and C; counted from free SiMe3(NC4H8)'s C bonded to 2 H, N and C; its sort is unchecked against measurements", "r²SCAN": -0.54, "HSE06": -0.49, "PBEsol": -0.6}, {"member": "hydroxylated monoclinic HfO₂(-111), with 2.3 terminal OH and 2.3 bridging OH per nm²", "note": "1s of C in SiMe3(NC4H8), bonded to 2 H, N and C; counted from free SiMe3(NC4H8)'s C bonded to 2 H, N and C; its sort is unchecked against measurements", "r²SCAN": -0.35, "HSE06": -0.33, "PBEsol": -0.41}], "agreement": {"margin": 0.1, "all methods": {"on_each_member's_sign": {"agree": 4, "disagree": 0}, "on_each_pair's_order": {"agree": 6, "disagree": 0}}, "HSE06 against r²SCAN": {"on_each_member's_sign": {"agree": 4, "disagree": 0}, "on_each_pair's_order": {"agree": 6, "disagree": 0}, "mean_difference": 0.02, "mean_absolute_difference_as_percent_of_the_mean_size": 4.1, "mean_absolute_difference_in_changes_between_members_as_percent_of_their_mean_size": 4.7}, "PBEsol against r²SCAN": {"on_each_member's_sign": {"agree": 4, "disagree": 0}, "on_each_pair's_order": {"agree": 6, "disagree": 0}, "mean_difference": -0.0525, "mean_absolute_difference_as_percent_of_the_mean_size": 10.7, "mean_absolute_difference_in_changes_between_members_as_percent_of_their_mean_size": 2.0}}}, {"quantity": "shift from free SiMe3(NC4H8)'s C bonded to 3 H and Si, in eV", "methods_and_checks": ["Plane-wave PAW DFT in VASP 6.6.1, as the difference of total energies with and without a core hole, corrected on a surface for the hole's periodic images. Each functional takes the same structure, which r²SCAN+rVV10 in our DFT code relaxed, mostly from a learned potential's proposal. Each element's binding energies are tied to one measured line, so the functionals' agreement on their size shows little, and it's their changes between members that test them. The runs have a frozen core, and on our test molecules r²SCAN's 2p shifts of Al, Si, P and S were on average 6 to 7% larger than all-electron PySCF's, by up to 0.6 eV, and some metals' were off by as large a share or more. A small shift whose initial- and final-state parts nearly cancel can be off by a larger one. A member with unlike atoms of an element gives the sort that its note names. Unless the quantity names an element, that atom can be of another element from one member to the next, as the one that binds comes first. Outside metals each face has its own zero, its vacuum level, so a change of binding energy between faces includes that of their potentials, and spectra wouldn't show it as it stands. Members can differ in their site and coverage, and their own records have the known errors."], "members": [{"member": "hydroxylated α-Al₂O₃(0001), with 15.3 bridging OH per nm²", "note": "1s of C in SiMe3(NC4H8) (which has no bond to the surface), bonded to 3 H and Si; counted from free SiMe3(NC4H8)'s C bonded to 3 H and Si; its sort is unchecked against measurements", "r²SCAN": -0.79, "HSE06": -0.79, "PBEsol": -0.83}, {"member": "α-cristobalite SiO₂(101) with 4.9 single silanols per nm²", "note": "1s of C in SiMe3(NC4H8) (which has no bond to the surface), bonded to 3 H and Si; counted from free SiMe3(NC4H8)'s C bonded to 3 H and Si; its sort is unchecked against measurements", "r²SCAN": 0.05, "HSE06": 0.05, "PBEsol": 0.0}, {"member": "hydroxylated anatase TiO₂(001), with 4.7 terminal OH per nm²", "note": "1s of C in SiMe3(NC4H8), bonded to 3 H and Si; counted from free SiMe3(NC4H8)'s C bonded to 3 H and Si; its sort is unchecked against measurements", "r²SCAN": -0.2, "HSE06": -0.17, "PBEsol": -0.26}, {"member": "hydroxylated monoclinic HfO₂(-111), with 2.3 terminal OH and 2.3 bridging OH per nm²", "note": "1s of C in SiMe3(NC4H8), bonded to 3 H and Si; counted from free SiMe3(NC4H8)'s C bonded to 3 H and Si; its sort is unchecked against measurements", "r²SCAN": -0.33, "HSE06": -0.31, "PBEsol": -0.39}], "agreement": {"margin": 0.1, "all methods": {"on_each_member's_sign": {"agree": 3, "disagree": 0, "too_close_to_tell": 1}, "on_each_pair's_order": {"agree": 6, "disagree": 0}}, "HSE06 against r²SCAN": {"on_each_member's_sign": {"agree": 3, "disagree": 0, "too_close_to_tell": 1}, "on_each_pair's_order": {"agree": 6, "disagree": 0}, "mean_difference": 0.0125, "mean_absolute_difference_as_percent_of_the_mean_size": 3.6, "mean_absolute_difference_in_changes_between_members_as_percent_of_their_mean_size": 4.2}, "PBEsol against r²SCAN": {"on_each_member's_sign": {"agree": 3, "disagree": 0, "too_close_to_tell": 1}, "on_each_pair's_order": {"agree": 6, "disagree": 0}, "mean_difference": -0.0525, "mean_absolute_difference_as_percent_of_the_mean_size": 15.3, "mean_absolute_difference_in_changes_between_members_as_percent_of_their_mean_size": 2.6}}}, {"quantity": "shift from free SiMe3(NC4H8)'s C bonded to 2 H and 2 C, in eV", "methods_and_checks": ["Plane-wave PAW DFT in VASP 6.6.1, as the difference of total energies with and without a core hole, corrected on a surface for the hole's periodic images. Each functional takes the same structure, which r²SCAN+rVV10 in our DFT code relaxed, mostly from a learned potential's proposal. Each element's binding energies are tied to one measured line, so the functionals' agreement on their size shows little, and it's their changes between members that test them. The runs have a frozen core, and on our test molecules r²SCAN's 2p shifts of Al, Si, P and S were on average 6 to 7% larger than all-electron PySCF's, by up to 0.6 eV, and some metals' were off by as large a share or more. A small shift whose initial- and final-state parts nearly cancel can be off by a larger one. A member with unlike atoms of an element gives the sort that its note names. Unless the quantity names an element, that atom can be of another element from one member to the next, as the one that binds comes first. Outside metals each face has its own zero, its vacuum level, so a change of binding energy between faces includes that of their potentials, and spectra wouldn't show it as it stands. Members can differ in their site and coverage, and their own records have the known errors."], "members": [{"member": "hydroxylated α-Al₂O₃(0001), with 15.3 bridging OH per nm²", "note": "1s of C in SiMe3(NC4H8) (which has no bond to the surface), bonded to 2 H and 2 C; counted from free SiMe3(NC4H8)'s C bonded to 2 H and 2 C; its sort is unchecked against measurements", "r²SCAN": -0.91, "HSE06": -0.9, "PBEsol": -0.95}, {"member": "α-cristobalite SiO₂(101) with 4.9 single silanols per nm²", "note": "1s of C in SiMe3(NC4H8) (which has no bond to the surface), bonded to 2 H and 2 C; counted from free SiMe3(NC4H8)'s C bonded to 2 H and 2 C; its sort is unchecked against measurements", "r²SCAN": -0.03, "HSE06": -0.02, "PBEsol": -0.07}, {"member": "hydroxylated anatase TiO₂(001), with 4.7 terminal OH per nm²", "note": "1s of C in SiMe3(NC4H8), bonded to 2 H and 2 C; counted from free SiMe3(NC4H8)'s C bonded to 2 H and 2 C; its sort is unchecked against measurements", "r²SCAN": -0.35, "HSE06": -0.32, "PBEsol": -0.42}, {"member": "hydroxylated monoclinic HfO₂(-111), with 2.3 terminal OH and 2.3 bridging OH per nm²", "note": "1s of C in SiMe3(NC4H8), bonded to 2 H and 2 C; counted from free SiMe3(NC4H8)'s C bonded to 2 H and 2 C; its sort is unchecked against measurements", "r²SCAN": -0.39, "HSE06": -0.38, "PBEsol": -0.45}], "agreement": {"margin": 0.1, "all methods": {"on_each_member's_sign": {"agree": 3, "disagree": 0, "too_close_to_tell": 1}, "on_each_pair's_order": {"agree": 5, "disagree": 0, "too_close_to_tell": 1}}, "HSE06 against r²SCAN": {"on_each_member's_sign": {"agree": 3, "disagree": 0, "too_close_to_tell": 1}, "on_each_pair's_order": {"agree": 5, "disagree": 0, "too_close_to_tell": 1}, "mean_difference": 0.015, "mean_absolute_difference_as_percent_of_the_mean_size": 3.6, "mean_absolute_difference_in_changes_between_members_as_percent_of_their_mean_size": 2.2}, "PBEsol against r²SCAN": {"on_each_member's_sign": {"agree": 3, "disagree": 0, "too_close_to_tell": 1}, "on_each_pair's_order": {"agree": 5, "disagree": 0, "too_close_to_tell": 1}, "mean_difference": -0.0525, "mean_absolute_difference_as_percent_of_the_mean_size": 12.5, "mean_absolute_difference_in_changes_between_members_as_percent_of_their_mean_size": 4.1}}}, {"quantity": "shift from the substrate's own line, of a surface atom that the species has changed, in eV", "methods_and_checks": ["Plane-wave PAW DFT in VASP 6.6.1, as the difference of total energies with and without a core hole, corrected on a surface for the hole's periodic images. Each functional takes the same structure, which r²SCAN+rVV10 in our DFT code relaxed, mostly from a learned potential's proposal. Each element's binding energies are tied to one measured line, so the functionals' agreement on their size shows little, and it's their changes between members that test them. The runs have a frozen core, and on our test molecules r²SCAN's 2p shifts of Al, Si, P and S were on average 6 to 7% larger than all-electron PySCF's, by up to 0.6 eV, and some metals' were off by as large a share or more. A small shift whose initial- and final-state parts nearly cancel can be off by a larger one. A member with unlike atoms of an element gives the sort that its note names. Unless the quantity names an element, that atom can be of another element from one member to the next, as the one that binds comes first. Outside metals each face has its own zero, its vacuum level, so a change of binding energy between faces includes that of their potentials, and spectra wouldn't show it as it stands. Members can differ in their site and coverage, and their own records have the known errors."], "members": [{"member": "hydroxylated anatase TiO₂(001), with 4.7 terminal OH per nm²", "note": "2p3/2 of surface Ti bonded to 5 O, and to N of the species; its sort is unchecked against measurements", "r²SCAN": -0.19, "HSE06": -0.25, "PBEsol": -0.16}, {"member": "hydroxylated monoclinic HfO₂(-111), with 2.3 terminal OH and 2.3 bridging OH per nm²", "note": "4f7/2 of surface Hf bonded to 6 O, and to N of the species; its sort is unchecked against measurements", "r²SCAN": 0.21, "HSE06": 0.24, "PBEsol": 0.19}], "agreement": {"margin": 0.1, "all methods": {"on_each_member's_sign": {"agree": 2, "disagree": 0}, "on_each_pair's_order": {"agree": 1, "disagree": 0}}, "HSE06 against r²SCAN": {"on_each_member's_sign": {"agree": 2, "disagree": 0}, "on_each_pair's_order": {"agree": 1, "disagree": 0}, "mean_difference": -0.015, "mean_absolute_difference_as_percent_of_the_mean_size": 22.5, "mean_absolute_difference_in_changes_between_members_as_percent_of_their_mean_size": 22.5}, "PBEsol against r²SCAN": {"on_each_member's_sign": {"agree": 2, "disagree": 0}, "on_each_pair's_order": {"agree": 1, "disagree": 0}, "mean_difference": 0.005, "mean_absolute_difference_as_percent_of_the_mean_size": 12.5, "mean_absolute_difference_in_changes_between_members_as_percent_of_their_mean_size": 12.5}}}]}